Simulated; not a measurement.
{"formula": "CaLaTe2", "space_group": "R-3m", "property": "Bader charges", "method": {"name": "r²SCAN+rVV10, with Bader's analysis of the density", "program": "our DFT code", "known_error": "In our tests on over 100 crystals, our DFT code's and VASP's mean charges of an element differed by 0.01 e in the median, and by about 0.3 e at most, in perchlorates, where our DFT code's match a calculation with all the electrons."}, "notes": ["A Bader charge is not an oxidation state: in a salt it's usually smaller, and in an alloy it also counts how the atoms share the space.", "Our own script averages the atoms' charges, and gives any maximum of the density on a bond between two like atoms of a non-metal or metalloid to those atoms.", "Electrons between the atoms, as in an electride, count as an atom's unless the density has a maximum there.", "The values leave out spin–orbit coupling."], "structure": {"cell": {"a": 4.489, "c": 22.464}, "sites": [["Ca", "3a", 0, 0, 0], ["La", "3b", 0, 0, 0.5], ["Te", "6c", 0, 0, 0.2537]], "relaxed_in": "r²SCAN+rVV10", "starting_structure": "a calculated one from the Alexandria database"}, "values": {"mean_charges_e": {"Ca": 1.43, "La": 1.54, "Te": -1.48}, "mean_basin_volumes_Å3": {"Ca": 14.7, "La": 24.9, "Te": 45.5}}, "ground_state": {"method": "r²SCAN+rVV10", "program": "our DFT code", "energy_above_hull_meV_per_atom": 40, "magnetic_order": "none"}, "run_times": {"this_property": ["Our DFT code, r²SCAN+rVV10 single point with Bader charges (4 atoms, 1,728 k-points): 13 s on 4 vCPUs (AMD EPYC)."]}}